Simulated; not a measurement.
{"formula": "K4P2Se6·4H2O", "space_group": "Cmce", "property": "refractive index and optical absorption", "method": {"name": "r²SCAN by independent particles, moved to HSE06's gap, without excitons, local fields, phonons or spin–orbit coupling", "program": "dft", "known_error": "In our tests on 54 crystals with direct gaps over 1.2 eV, it missed the refractive index measured below the gap by 3% on average, while Abbe numbers were about a quarter too high, and absorption near the edge was often only half the measured."}, "notes": ["Local fields, which are strong in a molecule or a molecular ion, would lower the index most along its bonds, and can halve the birefringence.", "The onsets share the error of HSE06's gap. In our tests on 150 semiconductors to which it gave 1 to 4 eV, HSE06 missed the measured gap by 0.3 eV on average, and was up to about 1 eV too narrow in ionic ones.", "Coordinates of k are in the reciprocal axes of the conventional cell.", "The remaining notes are on the crystal's structure and ground state.", "The gap in r²SCAN is typically 20 to 30% too narrow, by our tests."], "structure": {"cell": {"a": 11.804, "b": 12.677, "c": 11.904}, "sites": [["K", "8e", 0.25, 0.1599, 0.25], ["K", "8f", 0, 0.0345, 0.6399], ["H", "16g", 0.1113, 0.1874, 0.477], ["H", "16g", 0.2059, 0.1059, 0.4966], ["P", "8f", 0, 0.0833, 0.9634], ["O", "16g", 0.1371, 0.1182, 0.452], ["Se", "8f", 0, 0.1892, 0.1089], ["Se", "16g", 0.1542, 0.0953, 0.8617]], "relaxed_in": "r²SCAN", "starting_structure": "a calculated one from the Materials Project"}, "values": {"refractive_index_at_long_wavelengths": 2.01, "electronic_permittivity": 4.05, "refractive_index_at_589_nm": 2.11, "refractive_index_at_589_nm_by_polarisation": {"along a": 2.17, "along b": 1.98, "along c": 2.16}, "birefringence_at_long_wavelengths": 0.16, "birefringence_at_589_nm": 0.189, "abbe_number": 14, "onset_of_direct_absorption_at_1_per_μm_eV": 3.36, "onset_above_band_gap_eV": 0.37, "onset_of_direct_absorption_at_10_per_μm_eV": 3.87, "direct_absorption_at_589_nm_per_μm": 0, "efficiency_of_an_ideal_solar_cell_0.5_μm_thick_by_direct_absorption_percent": 2.2}, "ground_state": {"method": "r²SCAN", "program": "dft", "energy_above_hull_meV_per_atom": 0, "magnetic_order": "none"}, "notes_on_the_results": {"notes": ["Every transition is moved up by 0.60 eV, which makes the least direct gap 3.04 eV, as in HSE06. The band gap in HSE06 is 2.99 eV, and without phonons nothing is absorbed between the two.", "The transition across r²SCAN's least direct gap, at the zone-boundary point k = (0, 1, 0), is weak: its Kane energy 2|p|²/m is 0.05 eV, as a mean over polarisations (0.15 along a, 0.00 along b and 0.00 along c). That is summed over the 2 transitions within about 0.03 eV of the lowest. The first transition at that point whose mean Kane energy is 1 eV or more lies 0.58 eV higher.", "Direct absorption that is under 1 per μm, but can still matter in a thick piece, begins at the least direct gap of 3.04 eV.", "Some polarisation reaches 1 per μm at 3.30 eV, and at 3.48 eV all of them do, a spread of 0.18 eV. By axis, it is first reached at 3.30 eV along a, 3.48 eV along b and 3.34 eV along c.", "Up to 10 eV, the mean ε₂, smoothed by 0.1 eV, has peaks of 5.0 at 4.7 eV and 6.5 at 8.2 eV.", "Sunlight (AM1.5G) offers 1.9 mA/cm² above the band gap of 2.99 eV, of which a film 500 nm thick on a mirror, with no reflection at its front, absorbs 0.9. With only the radiative loss of a perfect absorber with that gap, a film's efficiency would be 2.2%."]}, "run_times": {"this_property": ["HSE06 single point with band energies (48 atoms, 8 k-points, bands at 3 k-points): 39 s on 32 vCPUs (AMD EPYC).", "r²SCAN single point with independent-particle optics (48 atoms, 32 k-points, 348 bands, k·p interpolation between the k-points): 74 s on 16 vCPUs (AMD EPYC).", "r²SCAN single point with independent-particle optics (48 atoms, 32 k-points, 1 k-point for the optics, 74 empty bands): 33 s on 16 vCPUs (AMD EPYC).", "Together these used 49 vCPU-minutes."]}}